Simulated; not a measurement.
{"formula": "BaSrYNbO6", "space_group": "P-1", "property": "band gap", "method": {"name": "HSE06, without phonons or spin–orbit coupling, but for the values that name the coupling", "program": "dft"}, "notes": ["HSE06's band edges were sought on its k-mesh, at points where the ground state's bands lie at or near their edges, and where its own levels pointed to a narrower gap. So a place that symmetry doesn't fix is usually taken from those bands, and is only rough.", "Coordinates of k are in the reciprocal axes of the conventional cell."], "structure": {"cell": {"a": 5.917, "b": 5.917, "c": 8.355, "alpha": 89.8, "beta": 89.9, "gamma": 89.63}, "sites": [["Ba", "2i", 0.0051, 0.5111, 0.2501], ["Sr", "2i", 0.5017, 0.0177, 0.2496], ["Y", "1a", 0, 0, 0], ["Y", "1h", 0.5, 0.5, 0.5], ["Nb", "1b", 0, 0, 0.5], ["Nb", "1e", 0.5, 0.5, 0], ["O", "2i", 0.0631, 0.9779, 0.7351], ["O", "2i", 0.2118, 0.2596, 0.4852], ["O", "2i", 0.2386, 0.2904, 0.0116], ["O", "2i", 0.2621, 0.7925, 0.4565], ["O", "2i", 0.2964, 0.7661, 0.0425], ["O", "2i", 0.4539, 0.5432, 0.7648]], "relaxed_in": "r²SCAN", "starting_structure": "a calculated one from the Alexandria database"}, "values": {"band_gap_eV": 4.72, "gap_type": "indirect, but nearly direct", "valence_top_at": "near k = (0.34, −0.32, 0.01)", "conduction_bottom_at": "Γ", "least_direct_gap_eV": 4.75, "least_direct_gap_at": "Γ", "band_gap_with_spin_orbit_eV": 4.72}, "ground_state": {"method": "r²SCAN", "program": "dft", "energy_above_hull_meV_per_atom": 13, "band_gap_eV": 3.72, "magnetic_order": "none"}, "notes_on_the_results": {"notes": ["Spin–orbit coupling doesn't change the gap in r²SCAN on this structure, and so is taken not to change HSE06's."], "on_the_method": {"known_error": "In our tests on 35 oxides of early transition metals to which it gave over 4 eV, HSE06's gap was always wider than the measured one, mostly an edge of absorption, by 1.0 eV on average."}}, "run_times": {"this_property": ["HSE06 single point with band energies (20 atoms, 24 k-points, bands at 5 k-points): 40 s on 16 vCPUs (AMD EPYC).", "r²SCAN+SOC single point with band energies (20 atoms, 36 k-points, with a search for the band edges over many further k-points): 21 s on 16 vCPUs (AMD EPYC).", "Together these used 16 vCPU-minutes.", "Of these, the runs added for a study of the band edges with spin–orbit coupling (methods run: r²SCAN+SOC) used 5.6 vCPU-minutes.", "A calculation may also rest on runs that weren't added for it."]}}